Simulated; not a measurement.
{"title": "On bare α-Al₂O₃(0001), one Al atom takes 1 SCH₃", "sort": "removal by an acid", "process": "A model of a step in thermal atomic layer etching. Materials and reagents are varied systematically, so this pair needn't be a known or workable etch.", "surface": "bare α-Al₂O₃(0001). The reacting atom is one of the top Al atoms, chosen for its low coordination. It starts with 3 O as neighbours.", "notation": "Each energy is that of its equation's right side less the left, so it's negative where energy is released. What isn't in square brackets is a gas.", "series": [{"series": "On oxides, a metal atom takes 1 SCH₃", "what_changes": "the surface", "here": "bare α-Al₂O₃(0001)"}, {"series": "On bare α-Al₂O₃(0001), one Al atom takes 1 of an anionic ligand", "what_changes": "the ligand", "here": "SCH₃"}, {"series": "On bare α-Al₂O₃(0001), one Al atom takes one SCH₃ after another", "what_changes": "their number", "here": 1}], "method": {"slab": "The slab was cut from the bulk crystal, with 4 Al–O₃–Al layers, of which the lowest is held. Its back is bare and relaxed. For this record DFT relaxed all but the 35 held atoms of the slab's 140 (Al₅₆O₈₄), in a periodic cell of 12.58 by 12.58 Å at 120° (1.37 nm²) that is 27.5 Å high.", "dft": "Plane-wave PAW DFT in our DFT code, with a cutoff of 570 eV (around which the plane waves fade out), the Γ point alone, Gaussian smearing of 0.02 eV and a dipole correction. Each gas is one molecule in a box, at the same cutoff. Structures were converged on r²SCAN+rVV10's own forces, to 0.03 eV/Å unless a doubt says otherwise, by our optimiser, in which a learned potential only chooses the next point. Each energy is then a single point with a search for lower electronic states, magnetic ones included. The values in HSE06-D3(BJ), rev-vdW-DF2, RPBE and ωB97M-V are such single points on r²SCAN+rVV10's structures, and not those methods' own minima or saddles. RPBE has no dispersion term, so can put a state that dispersion binds, as it does a large adsorbed molecule, far too high.", "search": "Each changed surface was searched with the potential PET-MAD-S 1.6, learned from r²SCAN without spin, with D3(BJ) added, in 432 relaxations from random starts, short hot dynamics, ligands placed anew, hops of anions and hops of protons. Only forms in which every ligand is whole and bonded to the reacting atom, and no other metal atom has moved by over 1.6 Å, were counted. Those counts include a deeper search, from new starts and with more moves of anions, for the surface with 1 SCH₃ on its Al atom and 1 H on its O atoms. Molecules' shapes and spins were searched with the learned potential OrbMol-v2. DFT relaxed the lowest one or few of each, and its own lowest is given. A lower form may exist."}, "known_errors": ["This sort missed our check against whether acetylacetone etches oxide powders continuously, a little or not at all, which tests only an order. Over 9 cases, the energy of an atom's whole removal from one flat face in r²SCAN+rVV10 put 7 of 20 like pairs (35%) in the measured order, where the mark was 75% and chance gives 50%. So these energies alone don't tell which oxides an acid etches. No other acid was tested. Split afterwards, 4 of 6 pairs of one valence were right, but only 3 of the other 14. The likely reason is that these energies lack the entropy of the gas that is used up, and so favour a metal that takes more ligands.", "A search with twice the effort and another seed led DFT to a form of one of the changed surfaces over 0.1 eV lower in 11 of 46 repeated cases (by up to 1.33 eV). Those repeats were made without any deeper search. On halides, slabs with 1.5 to 2.1 times the atoms changed 12 cases' energies by 0.076 eV on average (2.1% of their mean size), and by at most 0.22. VASP, on the same structures and where it found the same total moments, changed 26 cases' energies by 0.035 eV on average (1.3% of their mean size), and by at most 0.18. A finer k-mesh changed 24 cases' energies by 0.007 eV on average (0.2% of their mean size), and by at most 0.08.", "With two or more ligands on the atom, one search alone can miss a far lower form. ", "Molecules and crystals passed our check of the changes between like cases, against measured or tabulated enthalpies, which include the vibrations that these energies lack. r²SCAN+rVV10's mean errors, with their shares of the enthalpies' mean size, were 0.17 eV (5%) for 19 sublimations of halides, 0.10 eV (9%) for 13 gaseous dimers and adducts, 0.31 eV (33%) for 9 gas reactions that each exchange two to four F for Cl (half of it from InF₃ alone) and 0.33 eV (35%) for 4 reactions that form gaseous acetylacetonates. In the first two groups its values mostly lie above the enthalpies. On r²SCAN+rVV10's structures the four shares were 4, 8, 50 and 52% in HSE06-D3(BJ); 11, 10, 39 and 46% in rev-vdW-DF2; 43, 42, 41 and 53% in RPBE; 4, 5, 35 and 24% in ωB97M-V.", "Energies are electronic ones, extrapolated to no smearing, with no zero-point, thermal or entropy terms and no spin–orbit coupling. They hold for this slab and coverage, and the slab's size wasn't varied for this case.", "These are differences between minima. No barrier was calculated, nor any decomposition of the ligands, and each gas is the one written molecule, though some would condense or form larger ones."], "values": [{"quantity": "energy to take up the last ligand from its acid", "definition": "[the starting surface] + CH₃SH → [the surface with 1 SCH₃ on its Al atom and 1 H on its O atoms]", "eV": {"r²SCAN+rVV10": -1.55, "HSE06-D3(BJ)": -1.66, "rev-vdW-DF2": -1.42, "RPBE": -0.99, "ωB97M-V": -1.52}, "agreement": "The 4 methods with dispersion agree on the sign, and span 0.24 eV, or 15% of r²SCAN+rVV10's value. RPBE, without dispersion, has the same sign as r²SCAN+rVV10."}], "states": {"about": "All of these are r²SCAN+rVV10's, unless a key names another method. An atom's number is its place in the cell, and a bonded neighbour is any atom within about 1.3 times the sum of the covalent radii. A slab's gap and edges are those of the whole thin slab at its k-points, surface states and underside included, so they aren't the material's own. The dipole is the whole cell's, and is positive where its positive end is on top. Numbers differ from state to state. Positions are those of the reacting atom, its ligands and their bonded neighbours, or of the atoms around a vacancy, with the vacuum along +z.", "each": [{"state": "the starting surface", "formula": "Al₅₆O₈₄", "bonded_neighbours_Å": {"Al139": "O130 1.69, O126 1.69, O118 1.69"}, "bonds_that_tie_it_to_the_surface_Å": {"Al139": [1.69, 1.69, 1.69]}, "bader_charges_e": {"Al139": 2.55}, "gap_eV": {"r²SCAN+rVV10": 5.37, "HSE06-D3(BJ)": 6.18}, "band_edges_from_the_vacuum_eV": {"r²SCAN+rVV10": {"highest_filled": -6.65, "lowest_empty": -1.28}, "HSE06-D3(BJ)": {"highest_filled": -7.37, "lowest_empty": -1.19}}, "dipole_e_Å": 0.01, "positions_Å": "O118 10.56 3.56 12.62; O126 8.71 5.81 12.62; O130 7.69 3.08 12.62; Al139 8.98 4.15 12.76"}, {"state": "the surface with 1 SCH₃ on its Al atom and 1 H on its O atoms", "formula": "Al₅₆CH₄SO₈₄", "other_starts_relaxed_by_dft_lie_higher_by_eV": [0.0, 0.13, 0.14], "bonded_neighbours_Å": {"Al139": "O126 1.73, O118 1.73, O130 1.90, S141 2.20", "H146": "O130 0.97"}, "bonds_that_tie_it_to_the_surface_Å": {"Al139": [1.73, 1.73, 1.9]}, "ligands'_bonds_to_metal_atoms_Å": ["SCH₃: S141–Al139 2.20"], "rise_from_its_starting_place_Å": 0.57, "bader_charges_e": {"Al139": 2.53, "S141": -0.81, "sum over the ligands": -0.81}, "gap_eV": {"r²SCAN+rVV10": 3.74, "HSE06-D3(BJ)": 4.36}, "band_edges_from_the_vacuum_eV": {"r²SCAN+rVV10": {"highest_filled": -5.54, "lowest_empty": -1.8}, "HSE06-D3(BJ)": {"highest_filled": -6.07, "lowest_empty": -1.71}}, "dipole_e_Å": -0.41, "positions_Å": "O118 10.53 3.57 12.59; O126 8.73 5.76 12.58; O130 7.75 3.12 12.69; Al139 9.13 4.25 13.33; S141 8.93 4.11 15.52; C142 9.73 2.48 15.77; H143 9.00 1.68 15.68; H144 10.53 2.32 15.04; H145 10.15 2.47 16.77; H146 7.19 2.99 13.47"}, {"state": "CH₃SH", "formula": "CH₄S", "bonded_neighbours_Å": {"H1": "S2 1.34"}, "bader_charges_e": {"H1": -0.06, "S2": 0.02}}]}, "run_times": ["r²SCAN+rVV10 relaxation in our DFT code, with the learned potential PET-MAD choosing the steps, 5 runs (140 to 146 atoms): 36 to 859 s each on 16 vCPUs (AMD EPYC, Intel Xeon).", "r²SCAN+rVV10 single point in our DFT code, with a search for lower electronic states, 5 runs (140 to 146 atoms): 47 to 132 s each on 16 vCPUs (AMD EPYC, Intel Xeon).", "search for low forms with the learned potential PET-MAD and D3(BJ), 4 runs (142 to 146 atoms): 1,323 to 5,005 s each on 16 vCPUs (AMD EPYC, Intel Xeon).", "search for low forms with the learned potential PET-MAD and D3(BJ) (140 atoms): 2,277 s on 32 vCPUs (Intel Xeon).", "rev-vdW-DF2 single point in our DFT code, with a search for lower electronic states, 2 runs (140 to 146 atoms): 32 to 106 s each on 16 vCPUs (AMD EPYC, Intel Xeon).", "RPBE single point in our DFT code, with a search for lower electronic states, 2 runs (140 to 146 atoms): 20 to 46 s each on 16 vCPUs (AMD EPYC, AMD EPYC 9755).", "HSE06-D3(BJ) single point in our DFT code, with a search for lower electronic states (140 atoms): 16 s on one H200.", "ωB97M-V single point in our DFT code, with a search for lower electronic states (140 atoms): 20 s on one H200.", "HSE06-D3(BJ) single point in our DFT code, with a search for lower electronic states (146 atoms): 21 s on one H100.", "ωB97M-V single point in our DFT code, with a search for lower electronic states (146 atoms): 28 s on one H100.", "search for a molecule's low forms with the learned potential OrbMol-v2 (6 atoms): 11 s on 8 vCPUs (AMD EPYC).", "r²SCAN+rVV10 relaxation of a molecule in our DFT code, with the learned potential OrbMol-v2 choosing the steps (6 atoms): 18 s on 16 vCPUs (AMD EPYC).", "r²SCAN+rVV10 single point of a molecule in our DFT code, with a search for lower electronic states (6 atoms): 41 s on 8 vCPUs (AMD EPYC).", "rev-vdW-DF2 single point of a molecule in our DFT code, with a search for lower electronic states (6 atoms): 25 s on 8 vCPUs (AMD EPYC).", "RPBE single point of a molecule in our DFT code, with a search for lower electronic states (6 atoms): 13 s on 8 vCPUs (AMD EPYC).", "HSE06-D3(BJ) single point of a molecule in our DFT code, with a search for lower electronic states (6 atoms): 25 s on 8 vCPUs (AMD EPYC).", "ωB97M-V single point of a molecule in our DFT code, with a search for lower electronic states (6 atoms): 85 s on 8 vCPUs (AMD EPYC)."]}